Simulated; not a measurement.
{"formula": "BaBe2(PO4)2", "space_group": "P-3m1", "property": "spin–orbit splittings at the band edges", "method": {"name": "r²SCAN with spin–orbit coupling", "program": "dft", "known_error": "In our tests on 11 semiconductors with no atom heavier than tellurium, r²SCAN's split-off energies were typically 5% under the measured ones (in Carrier and Wei, arXiv:cond-mat/0403409), while its gaps are usually too narrow, and its spin splittings have had only one test against measurement (Sakano et al., arXiv:1205.3005)."}, "notes": ["The bands, and so the gap, were made self-consistent with spin–orbit coupling, with no atom moved.", "The crystal has an inversion, which with time reversal keeps every level twofold, so no band's spins are split.", "The remaining notes are on the crystal's structure and ground state.", "The gap in r²SCAN is typically 20 to 30% too narrow, by our tests."], "structure": {"cell": {"a": 5.061, "c": 7.429}, "sites": [["Ba", "1a", 0, 0, 0], ["Be", "2d", "1/3", "2/3", 0.2981], ["P", "2d", "1/3", "2/3", 0.7098], ["O", "2d", "1/3", "2/3", 0.5085], ["O", "6i", 0.496, 0.504, 0.7893]], "relaxed_in": "r²SCAN", "starting_structure": "a calculated one from the Materials Project"}, "values": {"r²SCAN_gap_without_the_coupling_eV": 5.67, "r²SCAN_gap_with_the_coupling_eV": 5.67, "valence_top_at": "Γ", "conduction_bottom_at": "Γ", "valence_spin_splitting_meV": 0, "valence_spin_splitting_coefficient_α_eV_Å": 0, "conduction_spin_splitting_meV": 0, "conduction_spin_splitting_coefficient_α_eV_Å": 0}, "ground_state": {"method": "r²SCAN", "program": "dft", "energy_above_hull_meV_per_atom": 0, "magnetic_order": "none"}, "notes_on_the_results": {"notes": ["Without the coupling, neither edge is a threefold level that lies clear of the other bands, so no split-off energy is given."]}, "run_times": {"this_property": ["r²SCAN+SOC single point with band energies (13 atoms, 75 k-points, with a search for the band edges over many further k-points): 7 s on 16 vCPUs (AMD EPYC)."]}}